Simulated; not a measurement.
{"fragment": "Al(N(CH3)2)2(acac)", "formula": "AlC9H19N2O2", "abbreviations": {"acac": "acetylacetonate, C5H7O2"}, "face": "RhAl(110)", "about": "Part of a network of reactions for the thermal atomic layer deposition of RhAl on itself. The slab was cut from the crystal at rev-vdW-DF2's lattice (a = 2.990 Å), and is 6.4 Å thick, with its lowest 50% of atoms held and Al and Rh outermost. In rev-vdW-DF2 it had the lowest surface energy of 8 endings of 5 low-index faces that aren't polar, each in its smallest cell, at chemical potentials midway between those of the film's equilibria with its two neighbouring solids. In rev-vdW-DF2's tests of this slab with Cl, CO and an adatom, a finer k-mesh than the energies' moved an energy of adsorption by up to 0.04 eV (2.3%), a wider cell (where the site was the same) by 0.009 eV (0.5%), and more held layers by 0.06 eV (3.7%), where the percentages are of those energies' mean size.", "method": "Plane-wave PAW DFT. rev-vdW-DF2 made the structures and vibrations, from starts that learned potentials proposed, and r²SCAN+rVV10, optB88-vdW and RPBE are single points on those structures. optB88-vdW is close kin to rev-vdW-DF2, so their agreement shows little, and RPBE has no dispersion, so it binds large fragments too weakly. A star marks what is adsorbed. Each fragment is alone in its cell on a clean face, where a film that grows is crowded and rough. Energies are electronic, with no zero-point energy unless they say so. The slab is Al56Rh56, with its lowest 56 atoms held, in a cell of 1.77 nm² by 27.5 Å, with a dipole correction. Its k-mesh is 2×2 shifted for structures and 2×2 shifted for energies, which are extrapolated from a Gaussian smearing of 0.2 eV. Each energy had a search for lower electronic states. rev-vdW-DF2's also tested for a magnet, and the other methods have spin only where it found one. Free molecules and solids were relaxed in rev-vdW-DF2 too, in cells and meshes of their own, and each method has one cutoff for them and the slab. Atoms count as bonded within 1.22 times the sum of their covalent radii plus 0.1 Å, and hollows of different stacking aren't told apart. Wavenumbers are with the slab held still, so by the reduced mass the stretch of a bond to one of its atoms is too low, by up to about half where that atom is much the lighter.", "search": "The learned potential PET-MAD relaxed 112 starts, which were made by docking it at random sites. It then tried 96 changes to the lowest. Another learned potential relaxed 144 more starts. DFT relaxed 4 of the proposed structures.", "known_errors": ["Against 9 binding energies of H, O and small molecules on Ru, Rh and Ir, derived from measurements, the mean absolute error was 0.33 eV (29% of the mean size) in rev-vdW-DF2, 0.49 (43%) in r²SCAN+rVV10, 0.33 (29%) in optB88-vdW and 0.29 (25%) in RPBE. In rev-vdW-DF2, all of them were too strong. RPBE's error is mostly that of NH₃ and two alkanes, which it binds too weakly or not at all. In rev-vdW-DF2, 7 differences between them of over 0.2 eV (0.61 on average) were 25% off, and 100% had the right sign. So rev-vdW-DF2 missed our pass mark (0.2 eV and 25%, with differences under 50% off and 85% right in sign). Trends between faces are barely tested. No measured case had a halogen, a precursor or a large ligand, or was on Mo or a compound.", "In all 26 whole reactions that were checked against tabulated enthalpies (of metal halides, carbonyls and RuO₄), all four methods put the way from the gaseous precursor to the film too far uphill, by a mean 1.6 to 1.9 eV a molecule (47% to 57% of the mean size). Their spread doesn't show this error, and how it's shared among the steps is unknown.", "A random 75 early fragments were searched again, about three times as hard and from another seed. In rev-vdW-DF2 that found a state over 0.1 eV lower (3% of a mean formation energy) in 6 of them, by at most 0.8 eV. The larger ones among them had had about 50 to 65 starts on PET-MAD, where later ones have 112."], "adsorption_energy_eV": {"reaction": "Al(N(CH3)2)2(acac)(g) → Al(N(CH3)2)2(acac)*", "rev-vdW-DF2": -2.29, "r²SCAN+rVV10": -2.69, "optB88-vdW": -2.32, "RPBE": 0.57, "range": "3.26 eV, 166% of their mean size (0.40 eV without RPBE)", "signs": "differ, but only by RPBE's"}, "formation_energy_eV": {"reaction": "Al(solid) + 9 CH4(g) + 2 H2O(g) + 2 NH3(g) → Al(N(CH3)2)2(acac)* + 13.5 H2(g)", "rev-vdW-DF2": 4.51, "r²SCAN+rVV10": 5.2, "optB88-vdW": 4.01, "RPBE": 9.44, "range": "5.43 eV, 94% of their mean size (1.19 eV without RPBE)", "signs": "agree"}, "desorption": {"about": "Whole, by detailed balance with an ideal gas, assuming that every collision sticks with no barrier, on 15 sites a nm². It may react sooner. The adsorbate's atoms vibrate harmonically on a rigid slab, with imaginary modes and those under 50 cm⁻¹ raised to that, which understates the entropy of what is loosely bound.", "°C": [200, 300, 400], "rev-vdW-DF2_zero_point_change_on_adsorbing_eV": 0.02, "free_energy_of_adsorption_at_10_Pa_eV": {"rev-vdW-DF2": [-0.51, -0.13, 0.24], "r²SCAN+rVV10": [-0.9, -0.53, -0.15], "optB88-vdW": [-0.53, -0.15, 0.22]}, "log10_rate_constant_per_s": {"rev-vdW-DF2": [-1.7, 2.6, 5.5], "r²SCAN+rVV10": [-5.9, -0.9, 2.5], "optB88-vdW": [-1.9, 2.3, 5.3], "range": [4.2, 3.5, 3.0]}, "unbound_at_this_structure_or_too_weakly_bound_for_a_rate_in": ["RPBE"]}, "in_rev-vdW-DF2": {"bonded": "Al to 1 Al; C to 1 Rh (×3); O to 1 Al (×2); N to 1 Rh", "bonds_to_the_slab_Å": {"Al1–Al(s)": [3.11], "C6–Rh(s)": [2.2], "O7–Al(s)": [1.9], "C8–Rh(s)": [2.23], "C10–Rh(s)": [2.17], "O15–Al(s)": [1.98], "N29–Rh(s)": [2.29]}, "own_bonds_Å": {"C2–C6": 1.52, "Al1–O7": 1.81, "C6–O7": 1.47, "C6–C8": 1.48, "C8–C10": 1.44, "C10–C11": 1.51, "Al1–O15": 1.81, "C10–O15": 1.45, "Al1–N20": 1.8, "C16–N20": 1.45, "N20–C21": 1.45, "Al1–N29": 1.88, "C25–N29": 1.48, "N29–C30": 1.48}, "bader_charge_e": -1.12, "bader_charges_e": {"Al1": 2.48, "C2": 0.04, "C6": 0.28, "O7": -1.41, "C8": -0.11, "C10": 0.32, "C11": 0.04, "O15": -1.4, "C16": 0.36, "N20": -1.4, "C21": 0.35, "C25": 0.27, "N29": -1.24, "C30": 0.28}, "work_function_eV": {"clean": 5.02, "with_it": 4.23}, "d_band_centre_of_the_bonded_atoms_when_clean_eV": -1.62, "largest_move_of_a_slab_atom_Å": 0.24, "wavenumbers_cm-1": "49 68 72 89 105 113 129 148 167 185 193 199 203 209 217 242 261 267 276 290 294 305 329 345 348 361 363 373 411 446 455 517 532 554 623 635 651 717 756 762 891 900 916 980 990 1001 1003 1015 1030 1060 1066 1083 1101 1104 1127 1131 1158 1159 1197 1225 1264 1344 1353 1375 1385 1398 1399 1405 1407 1416 1417 1423 1423 1427 1429 1435 1440 1454 1457 1474 2838 2845 2848 2858 2859 2870 2891 2901 2908 2916 2948 2953 2958 2978 2983 2999 3001 3014 3031", "poses_and_their_eV_above_it_on_the_structures_mesh": [["Al to 1 Al; C to 1 Rh (×3); O to 1 Al (×2); N to 1 Rh", 0.0], ["Al to 1 Al; C to 1 Al and 1 Rh; O to 1 Al (×2); C to 1 Rh (×2); N to 1 Rh", 0.19], ["Al to 1 Al and 2 Rh; N to 1 Rh (×2)", 0.36]], "structure_Å": "Al1 0.00 0.00 2.81; C2 0.79 3.50 3.02; H3 1.88 3.57 2.88; H4 0.39 4.52 3.02; H5 0.58 3.04 4.00; C6 0.16 2.68 1.91; O7 0.76 1.34 1.86; C8 -1.31 2.55 2.02; H9 -1.79 3.44 2.45; C10 -2.16 1.39 2.01; C11 -3.45 1.43 2.79; H12 -3.91 2.43 2.76; H13 -4.18 0.70 2.39; H14 -3.25 1.16 3.84; O15 -1.63 0.05 2.03; C16 -1.10 -0.16 5.46; H17 -1.95 -0.55 4.88; H18 -1.48 0.67 6.10; H19 -0.77 -0.96 6.15; N20 -0.03 0.29 4.58; C21 1.13 0.74 5.33; H22 1.54 -0.06 5.98; H23 1.94 1.06 4.65; H24 0.89 1.60 5.98; C25 2.15 -1.67 2.80; H26 2.13 -1.67 3.90; H27 2.67 -2.60 2.48; H28 2.75 -0.81 2.45; N29 0.78 -1.62 2.24; C30 0.03 -2.74 2.85; H31 0.50 -3.71 2.59; H32 0.03 -2.65 3.96; H33 -1.01 -2.76 2.48; Al(s) 0.72 1.08 -0.02; Rh(s) 0.44 3.67 -0.04; Rh(s) -2.04 2.12 -0.04; Al(s) -1.86 -0.57 0.16; Rh(s) 0.63 -1.51 -0.04"}, "run_times": ["a search for a fragment's poses with the learned potential PET-MAD (145 atoms): 1,346 s on 16 vCPUs (AMD EPYC).", "relaxations with a learned potential, and not DFT (145 atoms): 30 s on one shared H100.", "rev-vdW-DF2 relaxation of a slab, 5 runs (112 to 145 atoms): 67 to 589 s each on 16 vCPUs (AMD EPYC, Intel Xeon).", "rev-vdW-DF2 single point on a slab, with a search for lower electronic states, 3 runs (112 to 145 atoms): 45 to 396 s each on 16 vCPUs (AMD EPYC).", "r²SCAN+rVV10 single point on a slab, with a search for lower electronic states, 2 runs (112 to 145 atoms): 139 to 249 s each on 16 vCPUs (AMD EPYC).", "optB88-vdW single point on a slab, with a search for lower electronic states, 2 runs (112 to 145 atoms): 38 to 72 s each on 16 vCPUs (AMD EPYC).", "RPBE single point on a slab, with a search for lower electronic states, 2 runs (112 to 145 atoms): 42 to 48 s each on 16 vCPUs (AMD EPYC).", "rev-vdW-DF2 force constants of an adsorbate by finite differences in the DFT code, 6 runs (145 atoms): 720 to 2,167 s each on 16 vCPUs (AMD EPYC, Intel Xeon)."]}